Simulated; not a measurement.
{"formula": "C26H26N2O3S", "space_group": "P1", "property": "relaxed structure and formation energy", "method": {"name": "r²SCAN+rVV10", "program": "dft", "known_error": "On molecular and organic crystals with hydrogen in our tests, none with a Hubbard U, it put 14 formation energies 0.1 eV per atom below their measured enthalpies, and made volumes 5% too small, on average. Its competing phases and elements may have used any of our builds. Put on one zero, their energies agreed within 0.13 meV per atom in nine of ten, but about one magnetic run in fifty ended in another state."}, "notes": ["The hull is built from a list of measured and predicted phases of these elements, in the same method. Most of those were relaxed by a learned potential and then loosely by DFT, which in a few left the potential's cell as it was.", "The formation energy leaves out zero-point energy, which matters with so much hydrogen.", "The cohesive energy is relative to free atoms, and not to free molecules.", "An organic compound can lie far above the hull and still keep, since its bonds change only over high barriers.", "The groups are judged by their atoms' distances, and leave out bonds to metals.", "A label such as C1 counts that element's sites, in the structure's order.", "The formation energy is relative to graphite, H₂ molecules, O₂ molecules, N₂ molecules and orthorhombic S₈.", "Our list of phases has no other structure of this formula, so none was compared."], "caution": "Some of these results are doubtful; see the notes after them.", "values": {"formation_energy_eV_per_atom": -0.126, "energy_above_hull_meV_per_atom": 177, "cohesive_energy_eV_per_atom": 5.0, "band_gap_eV": 1.72, "gap_is_direct": false, "least_direct_gap_eV": 1.79, "density_g_per_cm3": 1.4, "volume_Å3_per_atom": 9.14, "magnetic_order": "none", "covalent_groups_of_non_metals_per_formula_unit": {"C16H19N2": 1, "C10H7O3S": 1}, "dimensions_of_bonding": 0, "is_polar": true, "nearest_neighbours_Å": {"C–H": 1.08, "C–N": 1.35, "C–C": 1.36, "O–S": 1.46}, "neighbours": {"C1, C10, C14 and C17": "3 C at 1.41 to 1.43 Å", "C2, C3, C4, C5, C9, C11, C12, C13, C18, C19, C21, C22, C23, C24 and C25": "1 H at 1.08 to 1.09 Å and 2 C at 1.36 to 1.43 Å (C–C–C 120 to 127°)", "C6, C8 and C26": "3 H at 1.09 Å and 1 N at 1.45 to 1.47 Å", "C7": "2 C at 1.37 and 1.41 Å (121° apart) and 1 S at 1.78 Å", "C15 and C20": "1 H at 1.08 Å, 1 N at 1.35 to 1.36 Å and 1 C at 1.36 to 1.37 Å (N–C–C 121 to 122°)", "C16": "1 N at 1.36 Å and 2 C at 1.42 Å", "H1, H2, H3, H4, H5, H6, H7, H8, H9, H10, H11, H12, H13, H14, H15, H16, H17, H18, H19, H20, H21, H22, H23, H24, H25 and H26": "1 C at 1.08 to 1.09 Å", "O1, O2 and O3": "1 S at 1.46 to 1.47 Å", "N1": "3 C (1 at 1.36 and 2 at 1.45 Å)", "N2": "3 C (1 at 1.35, 1 at 1.36 and 1 at 1.47 Å)", "S": "3 O (2 at 1.46 and 1 at 1.47 Å) and 1 C at 1.78 Å"}, "lowest_mixture_of_other_formulas": [{"formula": "C", "share_of_atoms": 0.397}, {"formula": "CH4", "space_group": "I-43m", "share_of_atoms": 0.259, "formation_energy_eV_per_atom": -0.258, "structure_is_from": "the Materials Project"}, {"formula": "(NH4)2S", "space_group": "Fm-3m", "share_of_atoms": 0.19, "formation_energy_eV_per_atom": -0.377, "structure_is_from": "OQMD"}, {"formula": "H2O", "space_group": "R-3", "share_of_atoms": 0.155, "formation_energy_eV_per_atom": -1.067, "structure_is_from": "the Materials Project"}], "energy_above_that_mixture_meV_per_atom": 177}, "structure": {"cell": {"a": 7.67, "b": 8.07, "c": 9.746, "alpha": 67.15, "beta": 72.6, "gamma": 85.22}, "sites": [["C", "1a", 0, 0, 0], ["C", "1a", 0.0213, 0.3618, 0.396], ["C", "1a", 0.1681, 0.9137, 0.0122], ["C", "1a", 0.2974, 0.8718, 0.9009], ["C", "1a", 0.3437, 0.4592, 0.526], ["C", "1a", 0.3816, 0.2758, 0.1315], ["C", "1a", 0.429, 0.6237, 0.4941], ["C", "1a", 0.4432, 0.3249, 0.8528], ["C", "1a", 0.447, 0.3158, 0.5148], ["C", "1a", 0.4632, 0.7865, 0.9236], ["C", "1a", 0.5164, 0.7445, 0.0601], ["C", "1a", 0.585, 0.7392, 0.8049], ["C", "1a", 0.6156, 0.6419, 0.456], ["C", "1a", 0.6402, 0.3294, 0.4746], ["C", "1a", 0.6746, 0.6578, 0.0736], ["C", "1a", 0.6621, 0.1732, 0.9943], ["C", "1a", 0.7264, 0.4947, 0.4466], ["C", "1a", 0.7159, 0.103, 0.1326], ["C", "1a", 0.7496, 0.1825, 0.4638], ["C", "1a", 0.7418, 0.6518, 0.8247], ["C", "1a", 0.7799, 0.1488, 0.8602], ["C", "1a", 0.8808, 0.0224, 0.1328], ["C", "1a", 0.9193, 0.507, 0.4075], ["C", "1a", 0.9368, 0.1983, 0.4249], ["C", "1a", 0.9427, 0.0644, 0.8639], ["C", "1a", 0.9515, 0.5138, 0.9816], ["H", "1a", -0.0114, 0.4349, 0.9092], ["H", "1a", 0.0269, 0.0461, 0.7596], ["H", "1a", 0.0619, 0.6115, 0.9475], ["H", "1a", 0.1688, 0.3727, 0.3654], ["H", "1a", 0.1916, 0.8799, 0.1246], ["H", "1a", 0.1958, 0.4483, 0.5606], ["H", "1a", 0.2771, 0.8993, 0.7884], ["H", "1a", 0.2735, 0.3654, 0.1004], ["H", "1a", 0.3346, 0.419, 0.8632], ["H", "1a", 0.3208, 0.1448, 0.2173], ["H", "1a", 0.3838, 0.1892, 0.5365], ["H", "1a", 0.4347, 0.7792, 0.1565], ["H", "1a", 0.4536, 0.3332, 0.1852], ["H", "1a", 0.3917, 0.2142, 0.8357], ["H", "1a", 0.554, 0.3966, 0.7497], ["H", "1a", 0.5525, 0.7706, 0.6968], ["H", "1a", 0.6263, 0.1105, 0.2392], ["H", "1a", 0.6789, 0.7693, 0.4316], ["H", "1a", 0.6813, 0.0582, 0.4865], ["H", "1a", 0.7202, 0.6231, 0.1758], ["H", "1a", 0.7409, 0.1937, 0.7538], ["H", "1a", 0.8394, 0.6144, 0.7365], ["H", "1a", 0.9229, 0.9736, 0.2384], ["H", "1a", 0.9244, 0.425, 0.1036], ["H", "1a", 0.9861, 0.6315, 0.3873], ["H", "1a", 1.0201, 0.0852, 0.4165], ["O", "1a", 0.144, 0.7347, 0.6515], ["O", "1a", 0.2103, 0.8499, 0.3692], ["O", "1a", 0.4006, 0.949, 0.4871], ["N", "1a", 0.5043, 0.2618, 0.9909], ["N", "1a", 0.7847, 0.6088, 0.9591], ["S", "1a", 0.284, 0.8053, 0.5015]], "relaxed_in": "r²SCAN+rVV10", "before_relaxation": {"source": "a measured one from the Crystallography Open Database", "space_group": "P1", "cell": {"a": 7.864, "b": 8.054, "c": 9.893, "alpha": 70.04, "beta": 73.31, "gamma": 83.69}, "sites": [["C", "1a", 0, 0, 0], ["C", "1a", 0.0004, 0.3479, 0.4061], ["C", "1a", 0.1696, 0.9123, 0.009], ["C", "1a", 0.293, 0.8708, 0.9091], ["C", "1a", 0.3494, 0.4659, 0.5183], ["C", "1a", 0.3812, 0.2568, 0.1313], ["C", "1a", 0.4269, 0.6255, 0.4903], ["C", "1a", 0.4509, 0.3134, 0.8587], ["C", "1a", 0.4555, 0.3175, 0.5118], ["C", "1a", 0.4642, 0.7837, 0.9304], ["C", "1a", 0.5086, 0.7362, 0.065], ["C", "1a", 0.5821, 0.7489, 0.8081], ["C", "1a", 0.6104, 0.6366, 0.456], ["C", "1a", 0.639, 0.3286, 0.4774], ["C", "1a", 0.671, 0.6541, 0.0773], ["C", "1a", 0.6719, 0.1657, 0.9925], ["C", "1a", 0.7165, 0.4882, 0.4495], ["C", "1a", 0.7214, 0.1047, 0.1254], ["C", "1a", 0.7411, 0.1781, 0.468], ["C", "1a", 0.7445, 0.6668, 0.8204], ["C", "1a", 0.7864, 0.1438, 0.8634], ["C", "1a", 0.8854, 0.0219, 0.1291], ["C", "1a", 0.8977, 0.4946, 0.4144], ["C", "1a", 0.927, 0.186, 0.4354], ["C", "1a", 0.9505, 0.061, 0.8671], ["C", "1a", 0.9601, 0.5267, 0.9633], ["H", "1a", 0.0209, 0.5141, 0.8681], ["H", "1a", 0.0271, 0.0464, 0.7807], ["H", "1a", 0.0317, 0.5937, 0.9895], ["H", "1a", 0.1233, 0.3569, 0.3799], ["H", "1a", 0.1921, 0.8816, 0.1018], ["H", "1a", 0.2267, 0.4585, 0.5413], ["H", "1a", 0.274, 0.8973, 0.8153], ["H", "1a", 0.2843, 0.3343, 0.1082], ["H", "1a", 0.3293, 0.3522, 0.8814], ["H", "1a", 0.3366, 0.1414, 0.1933], ["H", "1a", 0.4037, 0.2107, 0.5305], ["H", "1a", 0.4297, 0.7595, 0.1468], ["H", "1a", 0.4409, 0.3022, 0.1831], ["H", "1a", 0.462, 0.2227, 0.814], ["H", "1a", 0.5241, 0.4113, 0.7906], ["H", "1a", 0.5524, 0.7807, 0.718], ["H", "1a", 0.6447, 0.1193, 0.2118], ["H", "1a", 0.6622, 0.7434, 0.4373], ["H", "1a", 0.6871, 0.0738, 0.4832], ["H", "1a", 0.7007, 0.6224, 0.1674], ["H", "1a", 0.7533, 0.1846, 0.7744], ["H", "1a", 0.8234, 0.6436, 0.7386], ["H", "1a", 0.9185, 0.9811, 0.218], ["H", "1a", 0.9391, 0.412, 0.0376], ["H", "1a", 0.9518, 0.6001, 0.3959], ["H", "1a", 0.9982, 0.0863, 0.4335], ["O", "1a", 0.1325, 0.7168, 0.6384], ["O", "1a", 0.2119, 0.8348, 0.3639], ["O", "1a", 0.3635, 0.9293, 0.5037], ["N", "1a", 0.5063, 0.2451, 0.9927], ["N", "1a", 0.789, 0.6194, 0.955], ["S", "1a", 0.2713, 0.7831, 0.5037]]}}, "measured": ["Measured at 294 K: a = 7.864 Å, b = 8.054 Å, c = 9.893 Å, α = 70.04°, β = 73.31° and γ = 83.69° (Senthil et al., CrystEngComm, 2014; COD 7217822). The relaxed volume is 6.0% smaller. In the measured cell, the relaxed fractional coordinates put every atom but H within 0.29 Å of its measured place, and every H within 0.70 Å. A measured place of H is often rough, above all where it was found with X-rays, which hardly see H and put it too near the atom that it is bonded to. One C atom's nearest S in the measured crystal lies at 1.68 Å, and in the relaxed one those two lie 1.78 Å apart. One C atom's 3 nearest C in the measured crystal lie at a mean of 1.38 Å, and in the relaxed one the same atoms lie at a mean of 1.42 Å. Either the calculation or the measurement may be at fault, since published coordinates are often much less sure than the cell."], "notes_on_the_results": {"notes": ["DFT reaches this structure both by itself and after a learned potential has taken the relaxation's first steps. No distortion of lower symmetry was looked for, except any that an order of spins or orbitals brings, so the crystal may be unstable against one.", "Its volume ends 6% smaller than in the measured structure from which it began. The calculation leaves out thermal and zero-point expansion.", "The strongest bonds, judged by their lengths, form separate C₁₆H₁₉N₂ and C₁₀H₇O₃S groups, and the shortest contact between those is H–O at 2.16 Å. That joins two of one kind of part, and not parts of different kinds. Between atoms other than H it is C–O at 2.98 Å.", "No moments survive from a start with parallel spins.", "The band gap is indirect, from the zone-boundary point k = (0.5, 0, 0) to the zone-boundary point k = (0, 0.5, 0.5). The least direct gap lies at a point near k = (0.19, 0.36, 0.3). Here k is in the reciprocal axes of the conventional cell.", "In our tests on crystals of molecules, so narrow a gap in r²SCAN+rVV10 was typically 25 to 40% narrower than HSE06's, which may itself be too narrow."]}, "run_times": {"relaxation_and_ground_state": ["The learned potential PET-MAD, first guess at the structure, which DFT may not use (58 atoms): 31 s on 4 vCPUs (Intel Xeon).", "r²SCAN+rVV10 single point, 2 runs (58 atoms, 18 k-points, spin-polarised): 22 to 28 s each on 16 vCPUs (AMD EPYC).", "r²SCAN+rVV10 relaxation, 5 runs (58 atoms): from 12 s (18 k-points, 2 steps) to 65 s (18 k-points, 17 steps) on 16 vCPUs (AMD EPYC), summing to 3.1 min.", "r²SCAN+rVV10 single point with band energies, 3 runs (58 atoms, 18 k-points): from 18 s (bands at 15 k-points) to 54 s (bands at 90 k-points) on 16 vCPUs (AMD EPYC), summing to 1.8 min.", "Together these used 94 vCPU-minutes."]}}